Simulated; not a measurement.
{"formula": "Ba2Sr2Sb3", "space_group": "C2/m", "property": "effective masses", "method": {"name": "r²SCAN+rVV10 without spin–orbit coupling or phonons, as the bare bands' conductivity masses, averaged over each edge's carriers at 300 K", "program": "The DFT code and BoltzTraP2 26.3.1", "known_error": "In our tests against HSE06 with spin–orbit coupling, r²SCAN's mean masses were 8% off for the electrons of 12 semiconductors and 13% off for the holes of nine, which were mostly too light."}, "notes": ["A carrier's mass is the harmonic mean over directions.", "The distance to the next band is the least at one k-point, among the states within 0.1 eV of the edge.", "Spin–orbit coupling on its heavy atoms can change the masses markedly.", "Coordinates of k are in the reciprocal axes of the conventional cell.", "The remaining notes are on the crystal's structure and ground state.", "Without spin–orbit coupling, a narrow gap in r²SCAN+rVV10 of a compound of Sb, Te, Hg or Tl can be too wide as well as too narrow."], "caution": "Some of these results are doubtful; see the notes after them.", "values": {"electron_mass_mₑ": 0.76, "electron_masses_by_direction_mₑ": {"at 15° from c": 0.42, "along b": 0.85, "at 15° from the normal to the bc plane": 2.6}, "electron_density_of_states_mass_mₑ": 0.88, "effective_density_of_conduction_states_at_300_K_per_cm3": 2.1e+19, "conduction_bottom_at": "zone-boundary point k = (0, 0, 0.5)", "distance_to_the_next_conduction_band_eV": 0.34, "hole_mass_mₑ": 1.8, "hole_masses_by_direction_mₑ": {"along a": 1.1, "along b": 1.6, "normal to the ab plane": 8.5}, "hole_density_of_states_mass_mₑ": 4.1, "effective_density_of_valence_states_at_300_K_per_cm3": 2.1e+20, "valence_top_at": "zone-boundary point k = (1, 0, −0.5)", "distance_to_the_next_valence_band_eV": 0.0}, "structure": {"cell": {"a": 18.053, "b": 5.35, "c": 14.341, "beta": 124.97}, "sites": [["Ba", "4i", 0.062, 0, 0.2962], ["Ba", "4i", 0.15, 0, 0.0379], ["Sr", "4i", 0.2472, 0, 0.647], ["Sr", "4i", 0.4172, 0, 0.3307], ["Sb", "4i", 0.1779, 0, 0.8166], ["Sb", "4i", 0.3564, 0, 0.5095], ["Sb", "4i", 0.4693, 0, 0.8831]], "relaxed_in": "r²SCAN+rVV10", "starting_structure": "a calculated one from the Open Quantum Materials Database"}, "ground_state": {"method": "r²SCAN+rVV10", "program": "dft", "energy_above_hull_meV_per_atom": 66, "magnetic_order": "none"}, "notes_on_the_results": {"notes": ["HSE06 puts the valence top near k = (0, 0.2, 0), so the holes' masses may differ from these."]}, "run_times": {"this_property": ["r²SCAN+rVV10 single point with band energies, 6 runs (14 atoms, 48 k-points): from 18 s (bands at 35 k-points) to 50 s (bands at 320 k-points) on 16 vCPUs (AMD EPYC), summing to 3.1 min.", "BoltzTraP2, band interpolation and Boltzmann transport (14 atoms, 6 bands, 563 irreducible k-points): 22 s on 4 vCPUs (AMD EPYC).", "Together these used 52 vCPU-minutes."]}}